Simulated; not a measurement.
{"formula": "YCuGa6", "space_group": "P4/mmm", "property": "plasma frequency and Fermi velocity", "method": {"name": "r²SCAN", "program": "The DFT code and BoltzTraP2 26.3.1", "known_error": "In our tests on 28 metals, its plasma frequencies missed the measured ones by 13% in the median and were mostly too high, most of all in the magnets Fe and FeSn, at 1.7 and 2.6 times the measured."}, "notes": ["BoltzTraP2 interpolated the bands from 6061 irreducible k-points. The sums over the Fermi surface are at 300 K, without spin–orbit coupling. The plasma frequency is Drude's, unscreened. All electrons are taken to have one mean free path λ, which isn't calculated. Correlations that make electrons heavier are left out."], "values": {"plasma_frequency_eV": 4.59, "rms_fermi_velocity_1e5_m_per_s": 8.88, "resistivity_times_mean_free_path_1e-16_ohm_m2": 22.2, "lowest_plasma_frequency_eV": 3.44, "highest_plasma_frequency_eV": 5.07, "resistivity_times_mean_free_path_along_best_axis_1e-16_ohm_m2": 18.7, "resistivity_times_mean_free_path_along_worst_axis_1e-16_ohm_m2": 35.4}, "structure": {"cell": {"a": 4.346, "c": 7.551}, "sites": [["Y", "1a", 0, 0, 0], ["Cu", "1b", 0, 0, 0.5], ["Ga", "2h", 0.5, 0.5, 0.1567], ["Ga", "4i", 0, 0.5, 0.3302]], "relaxed_in": "r²SCAN", "starting_structure": "a calculated one from the Alexandria database"}, "ground_state": {"method": "r²SCAN", "program": "dft", "energy_above_hull_meV_per_atom": 23, "magnetic_order": "none"}, "notes_on_the_results": {"notes": ["The plasma frequency is 5.07 eV in the ab plane and 3.44 along c, with a root mean square of 4.59. On their own k-mesh, these sums have 0.18 states per eV and atom at the Fermi level.", "The resistivity times λ is 18.7 × 10⁻¹⁶ Ω m² in the ab plane and 35.4 along c, with a harmonic mean of 22.2."]}, "run_times": {"this_property": ["r²SCAN single point with band energies, 2 runs (8 atoms, 300 k-points): 13 s (bands at 60 k-points) and 18 s (bands at 147 k-points) on 4 vCPUs (AMD EPYC).", "r²SCAN single point with band energies, 10 runs (8 atoms, 300 k-points): from 10 s (bands at 354 k-points) to 49 s (bands at 2,277 k-points) on 16 vCPUs (AMD EPYC), summing to 3.7 min.", "BoltzTraP2, band interpolation and Boltzmann transport, 5 runs (8 atoms, 4 bands): from 11 s (60 irreducible k-points) to 67 s (2,277 irreducible k-points) on 4 vCPUs (AMD EPYC), summing to 2.1 min.", "BoltzTraP2, band interpolation and Boltzmann transport (8 atoms, 4 bands, 6,061 irreducible k-points): 3.4 min on 32 vCPUs (AMD EPYC).", "r²SCAN single point with band energies (8 atoms, 300 k-points, bands at 320 k-points): 9 s on 16 vCPUs (AMD EPYC).", "Together these used 3.0 vCPU-hours."]}}